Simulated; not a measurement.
{"formula": "GdCo4B", "space_group": "P6/mmm", "property": "relaxed structure and formation energy", "method": {"name": "r²SCAN", "program": "dft", "known_error": "On magnetic metals in our tests, it missed measured formation enthalpies by 0.08 eV per atom and volumes by 2% on average. Its competing phases and elements may have used one too. Put on one zero, their energies agreed within 0.13 meV per atom in nine of ten, but about one magnetic run in fifty ended in another state."}, "notes": ["A learned potential took the relaxation's first steps, and DFT finished it. No distortion of lower symmetry was looked for, except any that an order of spins or orbitals brings, so the crystal may be unstable against one.", "The hull is built from a list of measured and predicted phases of these elements, in the same method. Most of those were relaxed by a learned potential and then loosely by DFT, which in a few left the potential's cell as it was.", "In our tests the cohesive energies of 22 transition metals missed by 0.4 eV per atom on average, and a compound carries its elements' errors in proportion.", "The states at the Fermi level are averaged over about 0.1 eV.", "A label such as Gd1 counts that element's sites, in the structure's order.", "Our list of phases has no other structure of this formula, so none was compared.", "r²SCAN puts the magnetic metals Cr, Fe and Co too low in energy beside many of their compounds, so one that has been made can seem unstable, most of all where that element is among its competing phases. In our tests, the formation energies of CoSb, Co₂P, Zr₂Co, HfCo₂, FeGe, FeSi and Cr₃Si lay about 0.1 to 0.2 eV per atom above measured ones, but those of Pt's alloys with Cr or Fe (CrPt₃, FePt, FePt₃ and Fe₃Pt) lay about as far below.", "r²SCAN can give a metal moments that are too large, or that the real one lacks, and can choose the wrong order."], "caution": "Some of these results are doubtful; see the notes after them.", "values": {"formation_energy_eV_per_atom": -0.197, "energy_above_hull_meV_per_atom": 44, "cohesive_energy_eV_per_atom": 5.05, "band_gap_eV": 0.0, "states_at_fermi_level_per_eV_per_atom": 0.57, "unenhanced_sommerfeld_coefficient_mJ_per_K2_per_mol_of_atoms": 1.34, "density_g_per_cm3": 8.99, "volume_Å3_per_atom": 12.44, "magnetic_order": "ferrimagnetic", "kind_of_order_is_decided_in_this_method": true, "net_moment_μB_per_formula_unit": 2.54, "dimensions_of_bonding": 3, "is_polar": false, "nearest_neighbours_Å": {"Co–B": 2.05, "Co–Co": 2.42, "Gd–Co": 2.91}, "neighbours": {"Gd1": "18 Co (6 at 2.91 and 12 at 3.18 Å) and 2 Gd at 3.38 Å", "Gd2": "12 Co at 2.91 Å, 6 B at 2.91 Å and 2 Gd at 3.38 Å", "Co1": "9 Co (6 at 2.42 and 3 at 2.91 Å) and 3 Gd at 2.91 Å", "Co2": "2 B at 2.05 Å (90° apart), 6 Co (2 at 2.42 and 4 at 2.52 Å) and 4 Gd (2 at 2.91 and 2 at 3.18 Å) [1 more Co at 2.90 Å]", "B": "6 Co at 2.05 Å and 3 Gd at 2.91 Å [BCo₆Gd₃ tricapped trigonal prism]"}, "lowest_mixture_of_other_formulas": [{"formula": "Gd2Co17", "space_group": "R-3m", "share_of_atoms": 0.432, "formation_energy_eV_per_atom": -0.062}, {"formula": "GdCo2B2", "space_group": "I4/mmm", "share_of_atoms": 0.417, "formation_energy_eV_per_atom": -0.484, "structure_is_from": "the Materials Project"}, {"formula": "GdCo3", "space_group": "R-3m", "share_of_atoms": 0.151, "formation_energy_eV_per_atom": -0.082, "structure_is_by_analogy": true}], "energy_above_that_mixture_meV_per_atom": 44}, "measured": ["The measured magnetic order is ferrimagnetic, from the magnetisation's temperature dependence (Ito et al., 1993).", "The measured Curie temperature is 517 K, from the magnetisation's temperature dependence (Ito et al., 1993).", "A real order can be non-collinear, or repeat over a longer distance than any of the few arrangements that are calculated.", "Measured: saturation moment per atom 0.56 μB (5 K, spontaneous magnetization).", "Measured: saturation moment per atom 0.542 μB.", "Measured: saturation moment per atom 0.542 μB (CeCo4B type, 4.2 K)."], "structure": {"cell": {"a": 5.047, "c": 6.766}, "sites": [["Gd", "1a", 0, 0, 0], ["Gd", "1b", 0, 0, 0.5], ["Co", "2c", "1/3", "2/3", 0], ["Co", "6i", 0.5, 0, 0.286], ["B", "2d", "1/3", "2/3", 0.5]], "relaxed_in": "r²SCAN", "before_relaxation": {"source": "a calculated one from the Materials Project", "space_group": "P6/mmm", "cell": {"a": 5.047, "c": 6.766}, "sites": [["Gd", "1a", 0, 0, 0], ["Gd", "1b", 0, 0, 0.5], ["Co", "2c", "1/3", "2/3", 0], ["Co", "6i", 0.5, 0, 0.2854], ["B", "2d", "1/3", "2/3", 0.5]]}}, "notes_on_the_results": {"notes": ["The formation energy is relative to ferromagnetic hcp Gd, ferromagnetic fcc Co (lower in r²SCAN than its usual form) and α-rhombohedral B.", "The relaxed crystal is itself among the listed phases, one from the Materials Project, and the Materials Project or the COD lists a sample in its space group.", "In its magnetic order, a distortion strains the crystal by up to 1.3% and shifts atoms by up to 0.03 Å, which is averaged out in the structure that is given."]}, "run_times": {"relaxation_and_ground_state": ["r²SCAN single point, 5 runs (12 atoms, spin-polarised): from 17 s (100 k-points) to 43 s (384 k-points, light settings) on 4 vCPUs (AMD EPYC), summing to 2.4 min.", "r²SCAN single point, 14 runs (spin-polarised): from 14 s to 84 s (both of those: 12 atoms, 384 k-points, light settings) on 16 vCPUs (AMD EPYC), summing to 6.4 min.", "r²SCAN relaxation, 7 runs (12 atoms, spin-polarised): from 23 s (576 k-points, 2 steps) to 61 s (384 k-points, 9 steps) on 16 vCPUs (AMD EPYC), summing to 4.2 min.", "r²SCAN single point, 53 runs (12 atoms, 384 k-points, spin-polarised, light settings): 56 s to 7.8 min each on 16 vCPUs (AMD EPYC), summing to 2.7 h.", "r²SCAN single point, 10 runs (12 atoms, 384 k-points, spin-polarised, light settings): 62 s to 3.3 min each on 4 vCPUs (AMD EPYC), summing to 21 min.", "r²SCAN single point, 3 runs (12 atoms, 384 k-points, spin-polarised, light settings): 3.9 to 6.5 min each on 32 vCPUs (AMD EPYC), summing to 15 min.", "r²SCAN single point with band energies (12 atoms, 576 k-points, bands at 254 k-points, spin-polarised): 32 s on 16 vCPUs (AMD EPYC).", "Together these used 56 vCPU-hours."]}}